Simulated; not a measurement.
{"formula": "Ca2AgTaO6", "space_group": "P2_1/m", "property": "Seebeck coefficient against doping and temperature", "of": {"carriers": "electrons"}, "method": {"name": "Boltzmann equation at a constant relaxation time, on HSE06's bands with spin–orbit coupling, as our own script fitted them to its levels and r²SCAN's", "program": "The DFT code and BoltzTraP2 26.3.1", "known_error": "In our tests on 16 doped crystals with gaps under 1 eV in r²SCAN, it missed 66 measured coefficients by 20 μV/K in the median, and nine in ten by under 70."}, "notes": ["BoltzTraP2 interpolated the bands from 325 k-points that symmetry leaves distinct, and misses further points near the edges by about 2 meV.", "Each mass is that of one parabolic band with as many electrons and the same conductivity or Seebeck coefficient.", "While one sign of carrier conducts, the coefficient depends on how the relaxation time changes with energy, and not on its length. The second set of values has scattering in proportion to the density of states, which in doped crystals missed measurements by more, nearly always falling short, and sometimes had the wrong sign.", "Doping only moves the Fermi level in the static crystal's bands, which is crude at 10²¹ per cm³. Phonon drag and polarons are left out, and whether the crystal can be so doped or so heated isn't calculated.", "The remaining notes are on the crystal's structure and ground state.", "In our tests on oxides and fluorides of Cu or Ag that is beyond divalent, the gap in r²SCAN was typically 45 to 65% narrower than HSE06's, which may itself be too wide."], "caution": "Some of these results are doubtful; see the notes after them.", "structure": {"cell": {"a": 5.888, "b": 7.519, "c": 5.969, "beta": 102.72}, "sites": [["Ag", "2a", 0, 0, 0], ["Ca", "2e", 0.035, 0.25, 0.5519], ["Ca", "2e", 0.5262, 0.25, 0.0693], ["Ta", "2d", 0.5, 0, 0.5], ["O", "2e", 0.1097, 0.25, 0.9444], ["O", "2e", 0.3954, 0.25, 0.4539], ["O", "4f", 0.2343, 0.5498, 0.6338], ["O", "4f", 0.3291, 0.5455, 0.1725]], "relaxed_in": "r²SCAN", "starting_structure": "a calculated one from the Materials Project"}, "values": {"net_doping_per_cm3": [1e+18, 1e+19, 1e+20, 1e+21], "seebeck_coefficient_microvolt_per_K": {"300 K": [-555, -359, -176, -63], "600 K": [-660, -463, -270, -110], "900 K": [-716, -519, -323, -143]}, "seebeck_coefficient_with_scattering_by_density_of_states_microvolt_per_K": {"300 K": [-492, -296, -120, -27], "600 K": [-590, -393, -203, -77], "900 K": [-660, -463, -270, -126]}, "seebeck_coefficient_by_axis_microvolt_per_K": {"best conducting": {"300 K": [-561, -365, -183, -74], "600 K": [-676, -478, -286, -127], "900 K": [-736, -538, -342, -160]}, "second": {"300 K": [-549, -352, -169, -44], "600 K": [-639, -441, -247, -72], "900 K": [-680, -482, -285, -93]}, "third": {"300 K": [-537, -340, -153, -1], "600 K": [-608, -410, -214, -31], "900 K": [-642, -448, -250, -57]}}, "conductivity_over_relaxation_time_1e18_per_ohm_m_s": {"300 K": [0.022, 0.22, 2.1, 17], "600 K": [0.02, 0.2, 1.9, 16], "900 K": [0.018, 0.18, 1.7, 16]}, "conductivity_over_relaxation_time_by_axis_1e18_per_ohm_m_s": {"best conducting": {"300 K": [0.039, 0.39, 3.8, 36], "600 K": [0.037, 0.37, 3.7, 36], "900 K": [0.036, 0.36, 3.6, 36]}, "second": {"300 K": [0.023, 0.23, 2.2, 15], "600 K": [0.018, 0.18, 1.8, 12], "900 K": [0.014, 0.14, 1.4, 10]}, "third": {"300 K": [0.0051, 0.05, 0.46, 1.8], "600 K": [0.0034, 0.034, 0.31, 1.5], "900 K": [0.0023, 0.023, 0.21, 1.2]}}, "undoped_seebeck_coefficient_microvolt_per_K": {"900 K": -332}, "undoped_seebeck_coefficient_with_scattering_by_density_of_states_microvolt_per_K": {"900 K": -820}, "undoped_seebeck_coefficient_by_axis_microvolt_per_K": {"best conducting": {"900 K": -1018}, "second": {"900 K": 937}, "third": {"900 K": -557}}, "undoped_conductivity_over_relaxation_time_1e18_per_ohm_m_s": {"900 K": 0.00044}, "undoped_conductivity_over_relaxation_time_by_axis_1e18_per_ohm_m_s": {"best conducting": {"900 K": 0.00062}, "second": {"900 K": 0.00039}, "third": {"900 K": 0.0003}}, "undoped_carriers_of_each_sign_per_cm3": {"900 K": 1.7e+16}, "fermi_level_above_the_conduction_band_bottom_eV": {"300 K": [-0.1, -0.04, 0.03, 0.18], "600 K": [-0.26, -0.14, -0.02, 0.17], "900 K": [-0.45, -0.27, -0.09, 0.14]}, "conductivity_mass_in_electron_masses": {"300 K": [1.3, 1.3, 1.3, 1.6], "600 K": [1.4, 1.4, 1.5, 1.7], "900 K": [1.6, 1.6, 1.6, 1.8]}, "seebeck_mass_in_electron_masses": {"300 K": [1.6, 1.6, 1.7, 2.1], "600 K": [1.8, 1.8, 1.9, 2.0], "900 K": [1.9, 1.9, 1.9, 1.9]}, "highest_power_factor_over_relaxation_time_1e10_W_per_m_K2_s": {"300 K": 7.4, "600 K": 21, "900 K": 32}, "doping_at_that_power_factor_per_cm3": {"300 K": 4e+20, "600 K": 6e+20, "900 K": 8e+20}, "seebeck_coefficient_at_that_power_factor_microvolt_per_K": {"300 K": -94, "600 K": -138, "900 K": -159}, "with_a_coefficient_of_at_least_100_microvolt_per_K": {"highest_power_factor_over_relaxation_time_1e10_W_per_m_K2_s": {"300 K": 7.4}, "doping_at_that_power_factor_per_cm3": {"300 K": 4e+20}, "seebeck_coefficient_at_that_power_factor_microvolt_per_K": {"300 K": -100}}, "gap_of_these_bands_eV": 1.67}, "ground_state": {"method": "r²SCAN", "program": "dft", "energy_above_hull_meV_per_atom": 63, "magnetic_order": "none"}, "notes_on_the_results": {"notes": ["The bands are r²SCAN's, corrected by a fit to HSE06's own levels at 51 k-points. Near the edges the fit misses a point that is left out of it by about 11 meV, on average.", "The bands have a gap of 1.67 eV, against a gap of 0.82 eV in r²SCAN with spin–orbit coupling.", "Within 0.3 eV of their bottom, the conduction bands have minima at Γ (one valley). Near the valence band's top the fit misses one of HSE06's own levels by 39 meV.", "The undoped values hang on the gap, and the coefficient above all on the assumption that electrons and holes have the same relaxation time. At 900 K they hold only for a perfect crystal, since a real one's defects can outnumber so few carriers. At 900 K the coefficient can be tens of μV/K off, since the sums count no state over 18 kT from the Fermi level. At 300 and 600 K the gap is too wide for the sums to give them.", "The values without an axis are for grains of all orientations side by side. In so low a symmetry the axes are the conductivity's principal ones, which are found anew at each doping and temperature. It can conduct under 5% as well along the third as it does at best, so the coefficient there is of little use.", "The highest power factor is sought among the dopings of 10¹⁷ to 10²¹ per cm³ that give the coefficient the carriers' own sign, and leave the Fermi level within 0.5 eV of the gap. At 300 K its coefficient is under 100 μV/K in size, so the carriers' own conduction of heat would leave a poor thermoelectric."]}, "run_times": {"this_property": ["r²SCAN+SOC single point with band energies, 8 runs (20 atoms, 72 k-points): from 25 s (bands at 9 k-points) to 69 s (bands at 72 k-points) on 16 vCPUs (Intel Xeon), summing to 6.9 min.", "Gaussian-process model of a hybrid's correction to the bands, 4 runs: 2 to 3 s each on 4 vCPUs (AMD EPYC), summing to 10 s.", "HSE06+SOC single point with band energies, 6 runs (20 atoms, 20 k-points, light settings): from 82 s to 2.6 min (both of those: bands at 6 k-points) on 32 vCPUs (Intel Xeon), summing to 12 min.", "BoltzTraP2, band interpolation and Boltzmann transport (20 atoms, 16 bands, 325 irreducible k-points): 6 s on 4 vCPUs (AMD EPYC).", "BoltzTraP2, band interpolation and search for valleys (20 atoms, 16 bands, 325 irreducible k-points): 2 s on 4 vCPUs (AMD EPYC).", "Together these used 8.4 vCPU-hours."]}}